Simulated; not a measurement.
{"formula": "SrAl2O4", "space_group": "P2_1", "property": "orbital make-up of the electronic states", "method": {"name": "r²SCAN, with Löwdin's projections of the states", "program": "our DFT code", "known_error": "In our tests on 61 crystals, our DFT code and VASP agreed within 0.05 eV on a centre and 1 point on a share nine times in ten, but another choice of orbitals often changes a share by 10 to 60% of itself, and typically moves a centre by 0.1 eV, or by 0.3 for an early metal's d and 0.7 for a metal's p."}, "notes": ["Our DFT code projects the states on free atoms' orbitals, made orthogonal by Löwdin's method, and our own script averages over energy, so counts and shares are approximate.", "A shell's centre is the mean energy of the middle 80% of its filled states, over all its element's atoms, and its marks are the means around their 10% and 90% points. Its count includes its share of the bonds, so a formally empty shell has one too.", "What a shell has below the lowest energy that is counted, as in the 2s bands of N, O and F, is left out, so its count can be short.", "Energies are from the valence-band top, and states are counted down to −12 eV. A shell may have gaps between its marks, so its centre is a mean and needn't be a level. Weight in a distant band can pull a mark far out, and the centre too.", "The shares of the highest filled and the lowest empty state are means over any states that are degenerate with them. Those within 0.3 eV can differ, since a flatter band nearby can outweigh that state.", "The empty d shell of Sr is projected on for the shares, and not for the counts.", "The d shell of Sr is wide enough to take in part of the neighbours' states, so its weight in the filled states can be too high.", "The remaining notes are on the crystal's structure and ground state.", "The gap in r²SCAN is typically 20 to 30% too narrow, by our tests."], "caution": "Some of these results are doubtful; see the notes after them.", "structure": {"cell": {"a": 5.163, "b": 8.809, "c": 8.446, "beta": 93.5}, "sites": [["Sr", "2a", 0.1991, 0, 0.0302], ["Sr", "2a", 0.2515, 0.993, 0.4898], ["Al", "2a", 0.2001, 0.3229, 0.3199], ["Al", "2a", 0.2224, 0.3247, 0.7081], ["Al", "2a", 0.2711, 0.6547, 0.2001], ["Al", "2a", 0.2882, 0.6619, 0.8099], ["O", "2a", 0.0626, 0.1983, 0.8284], ["O", "2a", 0.0977, 0.8275, 0.7941], ["O", "2a", 0.1015, 0.5092, 0.7323], ["O", "2a", 0.1182, 0.275, 0.513], ["O", "2a", 0.344, 0.5027, 0.3283], ["O", "2a", 0.3537, 0.6064, 0.0082], ["O", "2a", 0.4085, 0.1769, 0.2686], ["O", "2a", 0.4367, 0.8218, 0.264]], "relaxed_in": "r²SCAN", "starting_structure": "a measured one from the Crystallography Open Database"}, "values": {"filled_shells": {"Al 3p": {"electrons_per_atom": 0.7, "centre_eV": -2.76, "lower_mark_eV": -4.0, "upper_mark_eV": -1.3}, "O 2p": {"electrons_per_atom": 5.3, "centre_eV": -1.76, "lower_mark_eV": -4.0, "upper_mark_eV": -0.4}}, "shares_within_0.3_eV_of_the_valence_band_top_percent": {"O 2p": 96, "Sr 4d": 2, "Al 3p": 1, "the rest": 2}, "shares_within_0.3_eV_of_the_conduction_band_bottom_percent": {"Sr 4d": 4, "Al 3p": 3, "O 2p": 3, "the rest": 90}, "shares_of_the_highest_filled_state_percent": {"O 2p": 96, "Sr 4d": 1, "Al 3p": 1, "the rest": 2}, "shares_of_the_lowest_empty_state_percent": {"Sr 4d": 3, "Al 3p": 2, "O 2p": 1, "the rest": 94}}, "ground_state": {"method": "r²SCAN", "program": "our DFT code", "energy_above_hull_meV_per_atom": 0, "magnetic_order": "none"}, "notes_on_the_results": {"notes": ["The rest of the states lies in shells that aren't named, such as most elements' outer s, or in no orbital, as between the atoms. At the conduction-band bottom it is so large that the named shells are a poor description. Most metals' empty p shells aren't projected on, so their neighbours' counts and shares take in part of that weight."]}, "run_times": {"this_property": ["Our DFT code, r²SCAN single point with density of states, 2 runs (28 atoms, 45 k-points, 539-point k-mesh for the density of states): 2.6 to 2.8 min each on 16 vCPUs (AMD EPYC).", "Of these, the runs added for the analysis of the shells used 45 vCPU-minutes.", "Of these, the runs added for the analysis of the band edges used 42 vCPU-minutes."]}}